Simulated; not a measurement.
{"formula": "WMnFe", "space_group": "R-3m", "property": "a calculation that gave no result", "of": {"calculation": "magnetocrystalline anisotropy", "settings": {"functional": "r2SCAN", "self-consistent": false}}, "method": {"name": "magnetocrystalline anisotropy, for the crystal as relaxed in r²SCAN", "program": "dft"}, "notes": ["The remaining notes are on the crystal's structure and ground state.", "r²SCAN puts the magnetic metals Cr, Fe and Co too low in energy beside many of their compounds, so one that has been made can seem unstable, most of all where that element is among its competing phases.", "r²SCAN can give a metal moments that are too large, or that the real one lacks, and can choose the wrong order.", "r²SCAN's large moments on Mn made several metals' volumes over 5% too large in our tests."], "caution": "The crystal's structure or ground state is in some doubt; see the notes after the results.", "structure": {"cell": {"a": 4.731, "c": 35.403}, "sites": [["W", "6c", 0, 0, 0.2366], ["W", "6c", 0, 0, 0.3182], ["W", "6c", 0, 0, 0.459], ["Mn", "3a", 0, 0, 0], ["Mn", "6c", 0, 0, 0.1102], ["Mn", "9d", 0.5, 0, 0.5], ["Fe", "18h", 0.1603, 0.8397, 0.6112]], "relaxed_in": "r²SCAN", "starting_structure": "a calculated one from the Open Quantum Materials Database"}, "ground_state": {"method": "r²SCAN", "program": "dft", "energy_above_hull_meV_per_atom": 142, "magnetic_order": "ferrimagnetic"}, "notes_on_the_results": {"notes": ["The anisotropy is not settled, since the spins' response to spin–orbit coupling comes out unstable. An unstable response may be the method's fault, or the calculated collinear order may be no minimum.", "The remaining notes are on the crystal's structure and ground state.", "In its magnetic order, a distortion strains the crystal by up to 0.8% and shifts atoms by up to 0.06 Å, which is averaged out in the structure that is given."]}, "run_times": {"this_calculation": ["r²SCAN single point with force-theorem magnetic anisotropy, stopped by an error, 3 runs (18 atoms, 192 k-points, spin-polarised): 3.0 to 17 min each on 16 vCPUs (Intel Xeon), summing to 24 min."]}}